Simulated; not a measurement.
{"formula": "CeIr2Si2", "space_group": "P4/nmm", "property": "electric field gradients and quadrupole couplings", "method": {"name": "r²SCAN", "program": "dft", "known_error": "These runs use the DFT code's usual PAW data, as the ground state did."}, "notes": ["The gradients are for atoms at rest. Vzz is the tensor's principal value of largest size. A coupling is the size of eQVzz/h, for the isotope's tabulated quadrupole moment Q (Stone, IAEA, INDC(NDS)-0833, 2021). A site's number counts its element's sites in the structure's order.", "Spin–orbit coupling is left out, which can move the gradients at and beside Ce and Ir. In our tests it moved some heavy elements' by next to nothing, and Bi's in Bi₂Se₃ by over half.", "The gradients are those of the magnetic state, whose order, uneven filling of the orbitals or slight distortion can give a site a gradient or an asymmetry that the structure's symmetry forbids. Where it makes a site's atoms differ, the largest is given. An NQR line leaves out the hyperfine field of that order, which would split it.", "The remaining notes are on the crystal's structure and ground state.", "r²SCAN leaves the 4f electron of trivalent Ce at the Fermi level, which can make an insulator a metal. A partly filled 4f shell has several states in r²SCAN, and a calculation can end in one that is up to 0.1 eV per atom above the lowest.", "r²SCAN can give a metal moments that are too large, or that the real one lacks, and can choose the wrong order."], "caution": "Some of these results are doubtful; see the notes after them.", "structure": {"origin_choice": 2, "cell": {"a": 4.157, "c": 9.859}, "sites": [["Ce", "2c", 0.25, 0.25, 0.2564], ["Ir", "2a", 0.75, 0.25, 0], ["Ir", "2c", 0.25, 0.25, 0.6274], ["Si", "2b", 0.75, 0.25, 0.5], ["Si", "2c", 0.25, 0.25, 0.8708]], "relaxed_in": "r²SCAN", "starting_structure": "a calculated one from the Materials Project"}, "values": {"sites": {"Ce": {"Vzz_1e21_V_per_m2": null}, "Ir1": {"Vzz_1e21_V_per_m2": 4.64, "asymmetry": 0.0, "Vzz_axis": "along c", "isotope": "191Ir", "quadrupole_coupling_size_MHz": 91.6, "highest_NQR_line_MHz": 45.8}, "Ir2": {"Vzz_1e21_V_per_m2": -1.91, "asymmetry": 0.0, "Vzz_axis": "along c (towards a neighbouring Si)", "isotope": "191Ir", "quadrupole_coupling_size_MHz": 37.7, "highest_NQR_line_MHz": 18.8}, "Si1": {"Vzz_1e21_V_per_m2": -2.33, "asymmetry": 0.0}, "Si2": {"Vzz_1e21_V_per_m2": -1.85, "asymmetry": 0.0}}}, "ground_state": {"method": "r²SCAN", "program": "dft", "energy_above_hull_meV_per_atom": 0, "magnetic_order": "antiferromagnetic", "kind_of_order_is_decided_in_this_method": false}, "notes_on_the_results": {"notes": ["In 10²¹ V/m², Vzz comes out as +7.23 (asymmetry 0.00) at Ce. That isn't given as a value, since the f shell may be partly filled, and this calculation can't be relied on for which of its orbitals are filled.", "At Ir2, a coarser mesh of k-points changes the gradient by 22%.", "By Löwdin's projections in the DFT code, Ir1's d orbitals hold 8.05 electrons, and dxy + dx²−y² − (dxz + dyz)/2 − dz² is −0.19, with z along the axis of Vzz; Ir2's d orbitals hold 8.09 electrons, and dxy + dx²−y² − (dxz + dyz)/2 − dz² is −0.04, with z along the axis of Vzz. These counts move charge from anions to cations, so they compare only between sites with like neighbours, and to about 0.03 electron. A positive imbalance makes Vzz more positive, but uneven p orbitals, which aren't counted, often outweigh it.", "The gradient at Ir1 and Ir2 is less sure than the known error says.", "At Si1 and Si2, a coarser mesh of k-points may change the gradient by up to a quarter, or by 0.04 × 10²¹ V/m² where it is small.", "The remaining notes are on the crystal's structure and ground state.", "The magnetic order is undecided, since the lowest states are too close to rank with confidence."]}, "run_times": {"this_property": ["r²SCAN single point with electric field gradients (20 atoms, 576 k-points, spin-polarised): 1.9 min on 16 vCPUs (AMD EPYC).", "r²SCAN single point with electric field gradients on a coarser k-mesh as a check (20 atoms, 288 k-points, spin-polarised): 2.4 min on 4 vCPUs (Intel Xeon).", "r²SCAN single point (20 atoms, 288 k-points, spin-polarised): 42 s on 16 vCPUs (AMD EPYC).", "Together these used 52 vCPU-minutes."]}}